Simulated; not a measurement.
{"property": "migration barrier of a dopant or an impurity", "host": "Nb", "host_structure": "bcc", "guest": "In", "defect": "In on a site of Nb, paired with a vacancy of Nb", "definition": "The highest point of the lowest path that was found on which the guest can travel without end in at least one direction, counted from the defect's lowest form (a form is a relaxed local minimum). As for diffusion in equilibrium, the path needn't pass through that form, though a guest that starts there has to get out of it first. Only paths on which the vacancy stays within 4.7 Å of the guest's site count, so the path has any way that the vacancy needs round the guest as well as their exchange. It leaves out the energy to form the vacancy.", "method": "Plane-wave PAW DFT in our DFT code, on the host's r²SCAN lattice, with the supercell fixed and all atoms free. Forms were relaxed from many starts and joined by climbing-image elastic bands, in r²SCAN at 420 eV, in 128 sites with 2×2×2 k-points. In all it took 8 relaxations and 12 bands in r²SCAN. r²SCAN's barrier is from single points on the deciding structures, at 520 eV with 4×4×4 k-points. It has no spin polarisation. There is no zero-point, thermal, spin–orbit or added dispersion term.", "known_errors": "r²SCAN missed 10 measured activation energies of solutes in Cu and Al by 0.23 eV on average (at worst 0.56 too low). No other host was checked. The search can miss a lower form or path. A second one, with other random starts and twice the effort, moved 3 of 97 barriers by over 0.1 eV. VASP, on the same structures, came within 0.02 eV of 18 r²SCAN barriers of closed-shell defects in hosts with a gap, on average, and 0.11 at worst.", "migration_barrier_eV": {"r2SCAN": 0.66}, "r2SCAN_barrier_is_for_travel": "in all three dimensions", "highest_hop_in_which_the_guest_moves": {"top_over_the_lowest_form_eV": {"r2SCAN": 0.56}, "top_over_its_own_lower_end_in_r2SCAN_as_relaxed_eV": 0.57}, "diffusion_by_thermal_vacancies": {"about": "The activation energy is the formation energy, less the binding (positive if they attract), plus the migration barrier, all in r²SCAN.", "r2SCAN_vacancy_formation_eV": 2.82, "r2SCAN_binding_of_the_lowest_pair_eV": 0.35, "r2SCAN_activation_energy_eV": 3.14}, "directions": {"about": "These are r²SCAN's as relaxed, and those by extent count from form A. Directions and planes are in the conventional cell, and stand for their equivalents, which together may span more dimensions than one path does. All but the lowest had a lighter search, and so are upper bounds.", "r2SCAN_barriers_by_extent_of_travel_eV": {"in all three dimensions": 0.67}}, "path": {"about": "Structures and energies here are r²SCAN's as relaxed, before the final single points, and energies count from form A. A letter stands for all of a form's copies by symmetry, and a hop may be taken either way. Up to five of the lowest forms are listed, with those on the path. Other atoms than those named may lie well off their sites.", "forms": {"A": {"r2SCAN_energy_eV": 0.0, "is": "In on a site of Nb, with a site of Nb empty 2.9 Å from its own. Nearest to the guest are 13 Nb at 2.94 to 3.36 Å."}, "B": {"r2SCAN_energy_eV": 0.11, "is": "In on a site of Nb, with a site of Nb empty 3.3 Å from its own. Nearest to the guest are 8 Nb at 2.92 to 2.94 Å and 5 Nb at 3.21 to 3.26 Å."}, "C": {"r2SCAN_energy_eV": 0.3, "is": "In on a site of Nb, with a site of Nb empty 4.7 Å from its own. Nearest to the guest are 8 Nb at 2.94 to 2.99 Å and 6 Nb at 3.26 to 3.33 Å."}}, "hops": [{"hop": 1, "between": ["A", "C"], "largest_moves": "Nb by 2.6 Å", "r2SCAN_energies_along_it_eV": [0.0, 0.04, 0.41, 0.67, 0.57, 0.46, 0.32, 0.3], "is_the_highest": true}, {"hop": 2, "between": ["A", "A"], "largest_moves": "In by 2.5 Å", "r2SCAN_energies_along_it_eV": [0.0, 0.1, 0.4, 0.57, 0.39, 0.09, 0.0]}], "a_sequence_of_hops_that_repeats": [1, 1, 2], "at_the_highest_saddle": "Nearest to the guest are 14 Nb at 2.89 to 3.46 Å."}, "r2SCAN_as_relaxed_by_sites_in_the_supercell_eV": {"128": 0.67}, "structures": {"about": "The cells are the host's r²SCAN ones. The atoms are those within 4.5 Å of the guest, in Å from it, as r²SCAN relaxed them. The saddle needn't lie beside the lowest form.", "space_group": "Im-3m (229)", "conventional_cell_ang": [[3.303, 0.0, 0.0], [0.0, 3.303, 0.0], [0.0, 0.0, 3.303]], "supercell_ang": [[0.0, 13.213, 0.0], [13.213, 0.0, 0.0], [0.0, 0.0, -13.213]], "lowest_form": ["In 0.00 0.00 0.00", "Nb -1.86 1.61 -1.61", "Nb 1.61 1.61 1.86", "Nb 1.61 -1.86 -1.61", "Nb -1.74 1.63 1.74", "Nb 1.63 -1.74 1.74", "Nb -1.74 -1.74 -1.63", "Nb -1.74 -1.74 1.75", "Nb -0.02 3.16 0.02", "Nb 3.17 -0.02 0.02", "Nb -0.02 -0.02 -3.17", "Nb -3.36 -0.07 0.07", "Nb -0.07 -3.36 0.07", "Nb -0.07 -0.07 3.36", "Nb 3.16 3.16 0.12", "Nb -0.12 3.16 -3.16", "Nb 3.16 -0.12 -3.16"], "highest_saddle": ["In 0.00 0.00 0.00", "Nb 1.57 1.57 1.84", "Nb -1.85 1.62 -1.62", "Nb 1.62 -1.85 -1.62", "Nb -1.74 -1.74 -1.66", "Nb 1.56 -1.83 1.75", "Nb -1.83 1.56 1.75", "Nb -1.79 -1.79 1.71", "Nb 0.00 0.00 -3.15", "Nb 3.19 -0.23 0.06", "Nb -0.23 3.19 0.06", "Nb -0.12 -0.12 3.37", "Nb -3.40 -0.12 0.02", "Nb -0.12 -3.40 0.02", "Nb 2.39 2.39 -0.77"]}, "warnings_in_any_run_including_those_set_aside": {"cutoff_below_recommended": "The cutoff of 420 eV is below the recommended 500 eV."}, "run_times": ["a stretch of the search, which is many r²SCAN relaxations and elastic bands, in our DFT code, 2 runs (127 atoms): 2,913 to 6,053 s each on 32 vCPUs (AMD EPYC).", "r²SCAN single point, at the higher cutoff and on the finer mesh, in our DFT code, 5 runs (127 atoms): 313 to 541 s each on 16 vCPUs (AMD EPYC).", "r²SCAN relaxation and single point of a cell without the pair, in our DFT code, 3 runs (127 to 128 atoms): 572 to 763 s each on 16 vCPUs (AMD EPYC)."]}